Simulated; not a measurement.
{"property": "adsorption energy beyond DFT", "adsorbate": "MeOH", "adsorbate_name": "methanol", "adsorbate_formula": "CH4O", "surface": "bare Ru(0001)", "series": ["Adsorption of water and the alcohols, ROH, on bare Ru(0001), changing the group R", "Adsorption of MeOH on the close-packed faces of bare metals, changing the metal", "Adsorption of MeOH on the metals, nitrides and oxides that meet in selective deposition, changing the surface", "Adsorption of MeOH on Ru(0001), changing how the surface is ended"], "definition": "The energy of the slab with one adsorbate, less those of the relaxed clean slab and the free adsorbate, so that a negative one means binding. It has no zero-point, thermal or spin–orbit term.", "slab": "The slab was cut from the bulk crystal, with 4 atomic layers. The lowest 2 are held at the bulk's places. Its cell has 64 Ru, and one adsorbate on one side, which is 0.99 per nm².", "structures": "A value beyond DFT is from single points on r²SCAN+rVV10's lattice and structures, and not at its own minimum. The structure with the adsorbate is the lowest found in which it stays whole, from poses that learned potentials proposed. Its O is bonded to 1 Ru of the surface.", "methods": {"RPA": "Exact exchange and the RPA's correlation on PBEsol's orbitals, with PAW, cutoffs of 570 eV for the orbitals and 200 eV for the response, and the DFT code's own corrections for that cutoff and for the mesh. It takes the whole slab, without spin, in a cell 24 Å high, with a shifted 2×2 mesh, and the free adsorbate in a box. The slab has Fermi–Dirac smearing of 0.1 eV.", "the functionals": "Plane-wave PAW DFT, with a dipole correction and Gaussian smearing of 0.2 eV, extrapolated to none. r²SCAN+rVV10 relaxed the slabs at a cutoff of 570 eV with a shifted 2×2 mesh, and their energies are single points with a shifted 3×3 mesh. rev-vdW-DF2, vdW-DF2 and RPBE each relaxed the lowest structure and its references again, with no search of its own (so a looser form may be lower in it) and with the slab scaled to its own lattice, at 510 eV (570 for vdW-DF2). The free adsorbate is in a box, at Γ with 0.01 eV of smearing. The DFT code's cutoffs are the middle of a smooth edge, and its single points have its search for lower electronic states. The slab's runs have no spin."}, "known_errors": {"beyond DFT": "Against 16 measured energies of NH₃ and small organic molecules on Cu, Ag, Au and Pt, RPA erred by 0.12 eV (18%) on average, and missed our marks for changes between like cases; r²SCAN+rVV10 erred by 0.22 eV (31%) in the same cases. In tests of convergence alone, a finer mesh or a higher response cutoff moved the RPA by 0.01 eV (1%) on average.", "the functionals": "Against 16 measured energies of NH₃ and small organic molecules on Cu, Ag, Au and Pt, r²SCAN+rVV10 failed our check. It missed them by 0.22 eV on average (31% of their mean), always binding too strongly, and changes between like cases by 0.22 eV (42%). The other methods' errors in the energies were 11% in rev-vdW-DF2, 34% in vdW-DF2 and 55% in RPBE (4 cases). Against the RPA on its own structures, on Cu, Ru, Mo and TiN, r²SCAN+rVV10 bound molecules more strongly by 0.42 eV on average (44%, in 38 cases), and atoms and radicals by 0.45 eV (12%, in 17). rev-vdW-DF2 did so by 21% and 13%. In 70 random cases, two searches that were at least as thorough as this one differed by over 0.05 eV in five (by up to 1.2 eV, or about 50%), and in a sixth only one of them found a minimum with the molecule whole. So a lower structure is missed in a few per cent or more. In 25 cases, 1.3 to 2 times the area moved the energy by 0.02 eV on average (1%), and 0.19 at most. On ten metallic faces two more held layers moved CO's and O's energies by 0.06 eV on average (2%), and by 0.13 at most."}, "adsorption_energy_eV": {"RPA": -0.63, "r²SCAN+rVV10": -0.91, "rev-vdW-DF2": -0.76, "vdW-DF2": -0.58, "RPBE": -0.19}, "agreement": "All the methods agree on the sign.", "structure": {"about": "In Å, from the slab's nearest atom, with z along the outward normal.", "cell_ang": [[10.788, 0.0, 0.0], [-5.394, 9.343, 0.0], [0.0, 0.0, 23.0]], "adsorbate": ["C -0.95 -0.48 3.05", "O 0.11 0.05 2.23", "H -1.91 -0.02 2.79", "H -1.00 -1.55 2.83", "H -0.71 -0.32 4.10", "H 0.20 1.00 2.41"], "nearest_atoms_of_the_slab": ["Ru 0.00 0.00 0.00", "Ru -2.72 0.01 -0.05", "Ru -1.35 -2.36 -0.05", "Ru 1.37 2.36 -0.05", "Ru -1.35 2.36 -0.05", "Ru 2.72 0.01 -0.05", "Ru 1.36 -2.35 -0.05", "Ru -4.04 -2.33 -0.04", "Ru -4.04 2.34 -0.04", "Ru 0.01 -4.66 -0.04"]}, "run_times": ["the RPA on PBEsol's orbitals, in the DFT code (70 atoms): 180 s on one H200.", "the RPA on PBEsol's orbitals, in the DFT code (64 atoms): 193 s on one H100.", "the RPA on PBEsol's orbitals, for the free adsorbate, in the DFT code (6 atoms): 19 s on one H100."]}